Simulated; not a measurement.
{"formula": "Ho5Ga3", "space_group": "P4/ncc", "property": "orbital make-up of the electronic states", "method": {"name": "r²SCAN, with Löwdin's projections of the states", "program": "our DFT code", "known_error": "In our tests on 61 crystals, our DFT code and VASP agreed within 0.05 eV on a centre and 1 point on a share nine times in ten, but another choice of orbitals often changes a share by 10 to 60% of itself, and typically moves a centre by 0.1 eV, or by 0.3 for an early metal's d and 0.7 for a metal's p."}, "notes": ["Our DFT code projects the states on free atoms' orbitals, made orthogonal by Löwdin's method, and our own script averages over energy, so counts and shares are approximate.", "A shell's centre is the mean energy of the middle 80% of its filled states, over all its element's atoms, and its marks are the means around their 10% and 90% points. Its count includes its share of the bonds, so a formally empty shell has one too.", "Energies are from the Fermi level, and states are counted down to −17 eV. A shell may have gaps between its marks, so its centre is a mean and needn't be a level. Weight in a distant band can pull a mark far out, and the centre too.", "Densities of states are of both spins, and are converged to about 5%, except beside narrow peaks and in dips. Those at the Fermi level are averaged over about 0.1 eV, so beside a steep edge they take in its tail.", "The rest of the states lies in shells that aren't named, such as most elements' outer s, or in no orbital, as between the atoms. Most metals' empty p shells aren't projected on, so their neighbours' counts and shares take in part of that weight.", "The d shell of Ho is wide enough to take in part of the neighbours' states, so its weight in the filled states and at the Fermi level can be too high.", "The remaining notes are on the crystal's structure and ground state.", "Ho is calculated as trivalent, with its 4f electrons held in the core, so their moment and levels are left out. Its PAW file is pslibrary's, regenerated with an added f projector that was set by agreement with VASP."], "values": {"filled_shells": {"Ho 5d": {"electrons_per_atom": 2.0, "centre_eV": -1.64, "lower_mark_eV": -5.3, "upper_mark_eV": -0.3}, "Ga 4s": {"electrons_per_atom": 1.1, "centre_eV": -6.32, "lower_mark_eV": -7.8, "upper_mark_eV": -3.9}, "Ga 4p": {"electrons_per_atom": 2.5, "centre_eV": -1.73, "lower_mark_eV": -4.1, "upper_mark_eV": -0.5}}, "states_at_the_fermi_level_per_eV_per_atom": 0.61, "mean_states_per_eV_per_atom_in_ranges_from_the_fermi_level": {"−1.5 to 0 eV": 0.85, "−0.3 to 0 eV": 0.58, "0 to 0.3 eV": 0.71, "0 to 1.5 eV": 0.92}, "shares_at_the_fermi_level_percent": {"Ho 5d": 76, "Ga 4p": 15, "Ga 4s": 1, "the rest": 7}, "states_at_the_fermi_level_per_eV_per_atom_of_its_element": {"Ho 5d": 0.75, "Ga 4s": 0.019, "Ga 4p": 0.25}}, "structure": {"origin_choice": 2, "cell": {"a": 7.557, "c": 13.994}, "sites": [["Ho", "4c", 0.25, 0.25, 0.2323], ["Ho", "16g", 0.0706, 0.5906, 0.1031], ["Ga", "4c", 0.25, 0.25, 0.0056], ["Ga", "8f", 0.1278, 0.8722, 0.25]], "relaxed_in": "r²SCAN", "starting_structure": "a calculated one from the Materials Project"}, "ground_state": {"method": "r²SCAN", "program": "our DFT code", "energy_above_hull_meV_per_atom": 11, "magnetic_order_without_4f_moments": "none"}, "notes_on_the_results": {"notes": ["Within 1.5 eV of the Fermi level the density of states, per eV and atom and averaged over about 0.1 eV, is highest (1.40) at +0.70 eV. It stays above half of that from +0.12 to +1.23 eV. Within 1.5 eV of the Fermi level it is lowest (0.40) at +1.45 eV.", "The remaining notes are on the crystal's structure and ground state.", "Its lanthanide's own metal may have a lower magnetic order or stacking than we have counted, which could raise the energy above the hull slightly.", "In r²SCAN the crystal came out without moments, but a metal with much Ho can have a lower state with weak 5d moments, as the element has. Its formation energy, and any height above the hull, would then be slightly too high."]}, "run_times": {"this_property": ["Our DFT code, r²SCAN single point with density of states (32 atoms, 75 k-points, 405-point k-mesh for the density of states): 94 s on 16 vCPUs (AMD EPYC)."]}}